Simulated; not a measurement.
{"formula": "CaIn2O4", "space_group": "Fd-3m", "property": "point defect", "of": {"defect": "interstitial H"}, "method": {"name": "HSE06 supercell at one k-point, with the atoms held where r²SCAN left them after a search in PBEsol, and corrected for its size", "program": "VASP 6.6.1, with our DFT code for the band gap and the permittivities, and pydefect 0.10.1 for the correction", "known_error": "Hydrogen's levels were 0.09 eV from measured ones on average in eight semiconductors, though in wide gaps it came out deep where a shallow state is also seen."}, "notes": ["Charges from +1 to −1 were calculated, in a supercell of 84 atoms whose images lie 11.4 Å apart. There, at one mean-value k-point, away from Γ, VASP relaxed ten defect structures with PBEsol, and then, with r²SCAN, the best at each charge that the defect held. A relaxation stops, often at its first step in the second functional, once it is predicted to gain under 4 meV more in the first or 8 meV in the second, and that gain is counted. One that runs out of steps may have up to 50 meV left. The size correction (after Kumagai and Oba) uses a static permittivity of 9.3.", "Only its likeliest places were calculated, so a lower one may have been missed. Only the nearest neighbours are listed, so longer bonds may be left out.", "The remaining notes are on the crystal's structure and ground state.", "The gap in r²SCAN is typically 20 to 30% too narrow, by our tests."], "caution": "Some of these results are doubtful; see the notes after them.", "structure": {"origin_choice": 2, "cell": {"a": 9.28}, "sites": [["Ca", "8a", 0.125, 0.125, 0.125], ["In", "16d", 0.5, 0.5, 0.5], ["O", "32e", 0.264, 0.264, 0.264]], "relaxed_in": "r²SCAN", "starting_structure": "a calculated one from the Materials Project"}, "values": {"host_band_gap_eV": 3.56, "stable_charges": [1, 0], "transition_levels": [{"charges": "+1/0", "above_valence_band_eV": 3.51, "below_conduction_band_eV": 0.05, "kind": "shallow donor"}]}, "ground_state": {"method": "r²SCAN", "program": "our DFT code", "energy_above_hull_meV_per_atom": 16, "magnetic_order": "none"}, "notes_on_the_results": {"notes": ["VASP then ran HSE06 on two of the defect's structures and on the perfect cell, with the atoms held. Those are the states that were stable in r²SCAN or might become so, and the hybrid hasn't tested any other charge. The valence-band top is the perfect cell's highest level, moved by r²SCAN's step from its k-point to the true top, and the gap of 3.6 eV is HSE06's by our DFT code.", "As the Fermi level rises through the gap, the defect's charge goes from +1 to 0. (+1/0) is shallow: no deeper state of its electron was found, and a hydrogen-like model with a calculated band mass of 0.32 free-electron masses binds it by roughly 0.05 eV. No negative state was found to be stable in the gap.", "Counting from the valence-band top, the study from r²SCAN's energies, in the same gap, has (+1/0) shallow, about 0.05 eV from the conduction-band bottom by a hydrogen-like model.", "At a charge of +1, it has 1 O at 0.98 Å.", "In HSE06 some of the charge is in a band at a charge of 0, so that state is left out.", "These further numbers aren't settled. A state at a charge of 0 isn't counted, since some of the charge is in a band. If it is counted, then by HSE06's own states, at +1 and 0, (+1/0) lies 0.39 eV inside the conduction band. The energy of so spread an electron depends on the cell. At its one k-point, the perfect crystal's lowest empty level lies 0.72 eV above the conduction-band bottom, and the electron gains up to 0.11 eV by exchange with itself.", "A shallow level's depth isn't the hybrid's own, since the model takes its mass and permittivity from the study in r²SCAN. HSE06 often makes so wide a gap too narrow, by a few tenths of an eV or, in the widest, by over 2 eV, so levels may lie further from one edge or both than is given, and one just inside the true gap may be missed.", "The remaining notes are on the crystal's structure and ground state.", "The crystal lies 16 meV per atom above another structure of this formula, one built by analogy with a form of SrIn₂O₄, in space group Pnma."]}, "run_times": {"this_property": ["Our DFT code, r²SCAN single point (14 atoms, 4×4×4 k-mesh): 6 s on 4 vCPUs (Intel Xeon).", "Our DFT code, HSE06 single point with band energies (14 atoms, 4×4×4 k-mesh, bands at 1 k-point): 21 s on 16 vCPUs (Intel Xeon).", "Our DFT code, r²SCAN single point with band energies (14 atoms, 5×5×5 k-mesh, bands at 4 k-points): 4 s on 4 vCPUs (Intel Xeon 6975P-C).", "Our DFT code, r²SCAN DFPT Γ-point phonons, permittivity and Born charges with their ground state (14 atoms, 4×4×4 k-mesh, further k-points of its own for the field's response): 55 s on 4 vCPUs (Intel Xeon 6975P-C).", "pydefect, finite-size charge corrections, 13 runs: 2 to 4 s each on 4 vCPUs (AMD EPYC), summing to 37 s.", "Its runs, timed or not, include those on the perfect crystal, and the semilocal search for the defect's structures."]}}